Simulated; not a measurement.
{"formula": "Zn2GaCr3Se8", "space_group": "R-3m", "property": "Bader charges", "method": {"name": "r²SCAN, with Bader's analysis of the density", "program": "our DFT code", "known_error": "In our tests on over 100 crystals, our DFT code's and VASP's mean charges of an element differed by 0.01 e in the median, and by about 0.3 e at most, in perchlorates, where our DFT code's match a calculation with all the electrons."}, "notes": ["A Bader charge is not an oxidation state: in a salt it's usually smaller, and in an alloy it also counts how the atoms share the space.", "Our own script averages the atoms' charges, and gives any maximum of the density on a bond between two like atoms of a non-metal or metalloid to those atoms.", "The remaining notes are on the crystal's structure and ground state.", "r²SCAN can choose the wrong magnetic order, or give one to a crystal that really has none."], "caution": "The crystal's structure or ground state is in some doubt; see the notes after the results.", "values": {"mean_charges_e": {"Zn": 0.84, "Ga": 1.17, "Cr": 1.29, "Se": -0.84}, "mean_basin_volumes_Å3": {"Zn": 15.1, "Ga": 11.7, "Cr": 10.7, "Se": 27.7}}, "structure": {"cell": {"a": 7.477, "c": 18.322}, "sites": [["Zn", "6c", 0, 0, 0.376], ["Ga", "3a", 0, 0, 0], ["Cr", "9d", 0.5, 0, 0.5], ["Se", "6c", 0, 0, 0.2411], ["Se", "18h", 0.1551, 0.8449, 0.0879]], "relaxed_in": "r²SCAN", "starting_structure": "a calculated one from the Materials Project"}, "ground_state": {"method": "r²SCAN", "program": "our DFT code", "energy_above_hull_meV_per_atom": 34, "magnetic_order": "antiferromagnetic"}, "notes_on_the_results": {"notes": ["The remaining notes are on the crystal's structure and ground state.", "Without a U, the gap in r²SCAN of a compound with moments on an open d shell can be several times too narrow."]}, "run_times": {"this_property": ["Our DFT code, r²SCAN single point with Bader charges (28 atoms, 64 k-points, spin-polarised): 51 s on 16 vCPUs (AMD EPYC)."]}}